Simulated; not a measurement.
{"material": "A free film of polar orthorhombic (Pca2₁) Hf0.5Zr0.5O2 with (001) faces, 8 layers of cations thick, at its crystal's own lattice, with 2 × (H2O taken up) on each face of the cell", "series": ["A free film of polar orthorhombic (Pca2₁) Hf0.5Zr0.5O2 with (001) faces, 8 layers of cations thick, at its crystal's own lattice, with both faces ended alike. What changes is the ending.", "A free film of polar orthorhombic (Pca2₁) Hf0.5Zr0.5O2 with (001) faces, at its crystal's own lattice, with 2 × (H2O taken up) on each face of the cell. What changes is the thickness.", "A free film of polar orthorhombic (Pca2₁) Hf0.5Zr0.5O2 with (001) faces, 8 layers of cations thick, at its crystal's own lattice, with 2 × (H2O taken up) on each face of the cell. What changes is what cancels the polarisation's bound charge.", "A free film of a compound in the phase polar orthorhombic (Pca2₁) with (001) faces, 8 layers of cations thick, at its crystal's own lattice, with 2 × (H2O taken up) on each face of the cell. What changes is the compound.", "A free film of Hf0.5Zr0.5O2 with faces that come from the fluorite cube's {100}, 8 layers of cations thick, at its crystal's own lattice, with 2 × (H2O taken up) on each face of the cell. What changes is the phase and its face."], "method": "Plane-wave PAW DFT in VASP 6.6.1, with static nuclei and a 600 eV cutoff, on a neutral periodic film of Zr8Hf8O36H8 with 14 Å of vacuum and a dipole correction. It was cut from the crystal's r²SCAN+rVV10 structure (indexed on a cell of 5.249, 5.038 and 5.061 Å at 90.0°, 90.0° and 90.0°), with a face of 5.038 × 5.249 Å at 90.0°. Hf and Zr fill alternate planes, which cross the film. Energies are on a 2×2 k-mesh that is shifted off Γ. Levels are on a 2×2 one with Γ, which can miss a band's edge, and so are HSE06's energies, as differences from r²SCAN+rVV10's. One-shot HSE06 is HSE06's energy and levels on r²SCAN+rVV10's orbitals, without self-consistency. There is no vibrational energy, substrate or electrode. The learned potential PET-MAD, with an electrostatic term of ours, relaxed 1086 arrangements of a face on 1 cut of the crystal, with the inside held, and then 87 whole films. It also relaxed 4 starts made from the forms that like films take at another thickness or strain, in a smaller cell or in a like compound, or from its own with Hf and Zr exchanged. With steps from PET-MAD, r²SCAN+rVV10 relaxed 7 structures, and this is the lowest. The others ended +0.00, +0.01, +0.85, +0.85, +0.87 and +0.87 eV from it. One that only DFT keeps may have little or no barrier against leaving its phase. No larger cell was searched, and no other phase unless this film or a like one fell into it. Every atom was free, with no symmetry. The other functionals' values are single points on that structure and on its crystal's. By our own marks, a film keeps its phase if at most a twentieth of its middle layers' bonds break, as few are new, and as vectors they lie within 0.35 Å of the crystal's on average. A bond that moves by over 1.2 Å counts as broken.", "known_errors": ["r²SCAN+rVV10's adsorption energies of water, with no vibrations, against 10 heats measured on oxides' powders: 39% off on average (our mark is 25%), and 10 are too large in size; the changes between them are 59% off (mark 50%), and 26 of 33 go the right way. This missed our marks.", "r²SCAN+rVV10's adsorption energies of water and ammonia, with no vibrations, against 6 from thermal desorption off single faces of TiO2 and MgO: 24% off on average (our mark is 25%), and 5 are too large in size; the changes between them are 40% off (mark 50%), and 6 of 6 go the right way. This met our marks.", "r²SCAN+rVV10's surface energies with water, against 7 measured on powders: 62% off on average (our mark is 25%), and 0 are too large in size; the changes between them are 92% off (mark 50%), and 13 of 17 go the right way. This missed our marks.", "The crystals' ionisation energies in HSE06, one-shot or self-consistent, against 9 from photoemission on oxides and GaN: 7% off on average (our mark is 10%), and 3 are too large in size; the changes between them are 71% off (mark 50%), and 24 of 27 go the right way. This missed our marks.", "A search with twice the effort, from another seed, found a lower form, by over 0.02 J/m², in 3 of 34 films with an ending or moved ions that keep their phase. The largest gain was 0.09 J/m², or 8% of their mean surface energy.", "The records give the forms so found, but a film with no such start may have missed as much.", "With hydrogen on the faces, the levels depend on which of several nearly tied arrangements is lowest. In 33 of our first 94 watered films with several forms, those within 0.1 eV of each other differed by over 0.5 eV in the vacuum's step, and by up to 1.9 eV, or 30% of an ionisation energy.", "In PBEsol, Quantum ESPRESSO's energies for each area differ from VASP's by 1.1% on average, in 82 of our bare films.", "On average over the 306 of our bare Hf0.5Zr0.5O2 films that had both, one-shot HSE06 differs from self-consistent HSE06 by 0.2% in the energy for each area, +0.05 eV (+0.6%) in the ionisation energy and +0.13 eV (+2.4%) in the gap."], "doubts": ["Some of these results are doubtful; see the notes after them."], "thickness_at_the_crystal's_density_nm": 2.02, "r²SCAN+rVV10_phase": "Of the 70 bonds that its middle has as cut, it has broken 4, and it has made 6 new. As vectors they lie 0.61 Å from the crystal's. The coordination there is 6.7. So it has left its phase, as it was cut. Of the compound's crystals that we calculated, each turned and strained to fit, the nearest to its middle is monoclinic (P2₁/c), with the atoms a root-mean-square 0.14 Å off, and the next is non-polar orthorhombic (Pbcn), at 0.37 Å.", "energies": {"about": "The film's energy over that of its crystal and the gases, for the area of its two faces, so it's their mean. The cell takes up 4 H2O, as free molecules at 0 K.", "excess_energy_J_per_m2": {"r²SCAN+rVV10": -0.116, "r²SCAN": -0.207, "PBEsol": -0.262, "LDA": -0.629, "one-shot HSE06": -0.19, "HSE06": -0.198}, "the_compound's_usual_phase": "monoclinic (P2₁/c)", "the_film's_energy_over_that_phase's_crystal_and_the_gases_meV_per_cation": {"r²SCAN+rVV10": 15.5, "r²SCAN": 12.6, "PBEsol": 1.8, "LDA": -85.8, "one-shot HSE06": 27.6, "HSE06": 26.3}, "its_own_crystal's_part_of_that_meV_per_cation": {"r²SCAN+rVV10": 39.3, "r²SCAN": 55.3, "PBEsol": 55.8, "LDA": 43.9, "one-shot HSE06": 66.7, "HSE06": 67.1}, "coverage": "7.56 × (H2O taken up) per nm²", "energy_of_the_change_from_the_bare_film_eV": {"for": "each (H2O taken up)", "r²SCAN+rVV10": -1.573, "r²SCAN": -1.378, "PBEsol": -1.366, "LDA": -1.939, "one-shot HSE06": -1.208, "HSE06": -1.21, "methods_agree_on_the_sign": "yes"}}, "r²SCAN+rVV10_stress": {"about": "The film's stress beyond its crystal's, as the mean of its two faces. It's positive where a face would shrink, and x is along the cell's first axis.", "excess_stress_N_per_m": {"xx": -8.97, "yy": -9.12, "xy": 0.0}}, "r²SCAN+rVV10_polarisation": {"the_crystal's_bound_charge_by_formal_charges": "0.91 e on each face of the cell (55 μC/cm²), positive on the bottom"}, "levels_eV": {"the_top's_vacuum_over_the_bottom's": {"r²SCAN+rVV10": 0.0, "r²SCAN": 0.0, "PBEsol": 0.0, "LDA": 0.0, "HSE06": 0.0}, "about_the_edges": "Against the vacuum beside each face. The film's own edges are its last filled and first empty levels, wherever in the film they lie.", "the_film's_own_edges": {"r²SCAN+rVV10": {"top": {"ionisation_energy": 5.04, "electron_affinity": 0.63}, "bottom": {"ionisation_energy": 5.04, "electron_affinity": 0.63}, "gap": 4.4}, "one-shot HSE06": {"top": {"ionisation_energy": 5.77, "electron_affinity": 0.62}, "bottom": {"ionisation_energy": 5.77, "electron_affinity": 0.62}, "gap": 5.15}, "HSE06": {"top": {"ionisation_energy": 5.71, "electron_affinity": 0.66}, "bottom": {"ionisation_energy": 5.71, "electron_affinity": 0.66}, "gap": 5.05}}}, "r²SCAN+rVV10_structure": {"about": "Coordinations are Hoppe's effective ones, with their weighted bond lengths. An anion's charge is Bader's, with its hydrogens'. A face's anions are those down to 1.2 Å under its outer layer of cations.", "space_group_within_0.05_A": "P2_1", "its_cut_leaves_two_like_faces": false, "the_crystal": {"coordination": 6.8, "bond_A": 2.139, "bader_charge_e": 2.67, "anions": ["4 O on 3 cations at 2.11 Å, -1.33 e", "4 O on 4 cations at 2.18 Å, -1.34 e"]}, "layers_of_cations_from_the_top": {"coordination": [6.7, 6.7, 6.7, 6.7, 6.7, 6.7, 6.7, 6.7], "bond_A": [2.127, 2.121, 2.118, 2.118, 2.118, 2.118, 2.121, 2.127], "bader_charge_e": [2.69, 2.67, 2.66, 2.66, 2.66, 2.66, 2.67, 2.69]}, "spacings_between_them_A": [2.769, 2.343, 2.819, 2.325, 2.819, 2.344, 2.77], "their_changes_from_the_crystal's_percent": [9.4, -7.4, 11.4, -8.1, 11.4, -7.4, 9.5], "each_face's_anions_and_any_foreign_ones_inside": {"top": ["2 O on 3 cations at 2.09 Å, -1.30 e", "4 OH on 2 cations at 2.19 Å, -0.70 e"], "bottom": ["2 O on 3 cations at 2.09 Å, -1.30 e", "4 OH on 2 cations at 2.19 Å, -0.70 e"]}, "cell_A": [[5.038, 0.0, 0.0], [-0.002, 5.249, 0.0], [0.0, 0.0, 36.5]], "fractional_positions": {"H": "0.0051 0.5573 0.8081; 0.9852 0.0623 0.8078; 0.3169 0.2754 0.7809; 0.6831 0.7749 0.7808; 0.1835 0.2300 0.2192; 0.8170 0.7291 0.2192; 0.4855 0.9426 0.1922; 0.5062 0.4479 0.1919", "O": "0.0655 0.4910 0.7851; 0.9287 0.9956 0.7846; 0.4401 0.1407 0.7733; 0.5618 0.6383 0.7733; 0.9616 0.6142 0.7185; 0.0337 0.1160 0.7178; 0.5313 0.3760 0.7049; 0.4631 0.8769 0.7044; 0.0038 0.4016 0.6473; 0.9989 0.9053 0.6470; 0.4997 0.4340 0.6351; 0.5033 0.9378 0.6350; 0.9391 0.4827 0.5789; 0.0564 0.9838 0.5782; 0.5553 0.1899 0.5629; 0.4402 0.6907 0.5622; 0.0052 0.2372 0.5066; 0.9984 0.7410 0.5064; 0.4985 0.2639 0.4936; 0.5053 0.7678 0.4935; 0.9408 0.3140 0.4379; 0.0553 0.8149 0.4372; 0.5562 0.0218 0.4219; 0.4396 0.5227 0.4212; 0.0036 0.0675 0.3651; 0.9998 0.5714 0.3649; 0.4993 0.1001 0.3530; 0.5040 0.6037 0.3528; 0.9634 0.1283 0.2956; 0.0317 0.6292 0.2952; 0.5340 0.8888 0.2822; 0.4617 0.3906 0.2816; 0.9403 0.8639 0.2267; 0.0620 0.3665 0.2267; 0.4289 0.0092 0.2154; 0.5659 0.5137 0.2150", "Zr": "0.2231 0.8160 0.7492; 0.7156 0.6668 0.6734; 0.2127 0.6724 0.6090; 0.7121 0.4993 0.5319; 0.2122 0.5056 0.4681; 0.7129 0.3328 0.3910; 0.2159 0.3387 0.3267; 0.7234 0.1886 0.2509", "Hf": "0.7752 0.3167 0.7492; 0.2845 0.1663 0.6732; 0.7885 0.1724 0.6092; 0.2897 0.9993 0.5318; 0.7898 0.0056 0.4682; 0.2888 0.8328 0.3909; 0.7849 0.8389 0.3268; 0.2755 0.6879 0.2509"}}, "notes_on_the_results": {"doubts": ["This film has left the phase that it was cut from, so its values are those of what it became, and its energy for each area isn't that phase's surface energy. ", "The bare film leaves this phase, so the energy of the change from it includes that, and is only rough. "]}, "run_times": ["a crystal's r²SCAN+rVV10 relaxation in VASP, with steps from PET-MAD, 6 runs (12 to 24 atoms): 219 to 776 s each on 16 vCPUs (AMD EPYC, Intel Xeon).", "a search of the faces with the learned potential PET-MAD, 5 runs (48 to 60 atoms): 318 to 616 s each on 16 vCPUs (AMD EPYC, Intel Xeon).", "a film's r²SCAN+rVV10 relaxation in VASP, with steps from PET-MAD, 33 runs (48 to 60 atoms): 486 to 5,941 s each on 16 vCPUs (AMD EPYC, Intel Xeon).", "relaxations with the learned potential PET-MAD, 4 runs (48 to 60 atoms): 50 to 77 s each on 8 vCPUs (AMD EPYC, Intel Xeon).", "a film's relaxation in VASP, with steps from PET-MAD, with no result: 6,141 s on 16 vCPUs (AMD EPYC).", "a film's single points in VASP, in r²SCAN+rVV10, r²SCAN, PBEsol and the LDA, with Bader's charges by critic2, 2 runs (48 to 60 atoms): 1,019 to 1,543 s each on 16 vCPUs (AMD EPYC, Intel Xeon).", "a film's one-shot HSE06 single point in VASP, after one in r²SCAN+rVV10, 2 runs (48 to 60 atoms): 809 to 874 s each on 16 vCPUs (AMD EPYC, Intel Xeon).", "a film's HSE06 single point in VASP, after one in r²SCAN+rVV10, 2 runs (48 to 60 atoms): 3,851 to 4,825 s each on 32 vCPUs (AMD EPYC, Intel Xeon).", "a crystal's single points in VASP, in r²SCAN+rVV10, r²SCAN, PBEsol and the LDA, with Bader's charges by critic2 (12 atoms): 192 s on 8 vCPUs (AMD EPYC).", "a crystal's one-shot HSE06 single point in VASP, after one in r²SCAN+rVV10, 3 runs (12 atoms): 125 to 210 s each on 8 vCPUs (AMD EPYC).", "a crystal's HSE06 single point in VASP, after one in r²SCAN+rVV10 (12 atoms): 576 s on 16 vCPUs (Intel Xeon).", "a crystal's single points in VASP, in r²SCAN+rVV10, r²SCAN, PBEsol and the LDA, with Bader's charges by critic2, 2 runs (12 atoms): 215 to 322 s each on 16 vCPUs (AMD EPYC).", "a crystal's HSE06 single point in VASP, after one in r²SCAN+rVV10, 2 runs (12 atoms): 929 to 1,308 s each on 32 vCPUs (AMD EPYC).", "a molecule's r²SCAN+rVV10 relaxation in VASP, and its single points in the other functionals (3 atoms): 457 s on 16 vCPUs (AMD EPYC)."]}